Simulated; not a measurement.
{"formula": "CaLaFe2Ge4", "space_group": "P1", "property": "relaxed structure and formation energy", "method": {"name": "r²SCAN", "program": "dft", "known_error": "On magnetic metals in our tests, it missed measured formation enthalpies by 0.08 eV per atom and volumes by 2% on average. Its competing phases and elements may have used any of our builds. Put on one zero, their energies agreed within 0.13 meV per atom in nine of ten, but about one magnetic run in fifty ended in another state."}, "notes": ["A learned potential took the relaxation's first steps, and DFT finished it. No distortion of lower symmetry was looked for, except any that an order of spins or orbitals brings, so the crystal may be unstable against one.", "The hull is built from a list of measured and predicted phases of these elements, in the same method. Most of those were relaxed by a learned potential and then loosely by DFT, which in a few left the potential's cell as it was.", "In our tests the cohesive energies of 22 transition metals missed by 0.4 eV per atom on average, and a compound carries its elements' errors in proportion.", "The states at the Fermi level are averaged over about 0.1 eV.", "A label such as Fe1 counts that element's sites, in the structure's order.", "Our list of phases has no other structure of this formula, so none was compared.", "r²SCAN puts the magnetic metals Cr, Fe and Co too low in energy beside many of their compounds, so one that has been made can seem unstable, most of all where that element is among its competing phases. In our tests, the formation energies of CoSb, Co₂P, Zr₂Co, HfCo₂, FeGe, FeSi and Cr₃Si lay about 0.1 to 0.2 eV per atom above measured ones, but those of Pt's alloys with Cr or Fe (CrPt₃, FePt, FePt₃ and Fe₃Pt) lay about as far below.", "r²SCAN can give a metal moments that are too large, or that the real one lacks, and can choose the wrong order."], "caution": "Some of these results are doubtful; see the notes after them.", "structure": {"cell": {"a": 4.284, "b": 4.479, "c": 8.519, "alpha": 75.9, "beta": 89.76, "gamma": 89.16}, "sites": [["Ca", "1a", 0, 0, 0], ["La", "1a", 0.4983, 0.7873, 0.4117], ["Fe", "1a", 0.0309, 0.2671, 0.5864], ["Fe", "1a", 0.4735, 0.5371, 0.8281], ["Ge", "1a", 0.0061, 0.3508, 0.2974], ["Ge", "1a", 0.4927, 0.4349, 0.1153], ["Ge", "1a", 0.5245, 0.1064, 0.7074], ["Ge", "1a", 0.9779, 0.693, 0.7079]], "relaxed_in": "r²SCAN", "before_relaxation": {"source": "a calculated one from the Open Quantum Materials Database", "space_group": "Amm2", "cell": {"a": 4.258, "b": 4.356, "c": 16.731}, "sites": [["Ca", "2a", 0, 0, 0], ["La", "2b", 0.5, 0, 0.2149], ["Fe", "2a", 0, 0, 0.7913], ["Fe", "2b", 0.5, 0, 0.4224], ["Ge", "2a", 0, 0, 0.3565], ["Ge", "2a", 0, 0, 0.6528], ["Ge", "2b", 0.5, 0, 0.5606], ["Ge", "2b", 0.5, 0, 0.8571]]}}, "values": {"formation_energy_eV_per_atom": -0.429, "energy_above_hull_meV_per_atom": 84, "cohesive_energy_eV_per_atom": 4.29, "band_gap_eV": 0.0, "states_at_fermi_level_per_eV_per_atom": 0.44, "unenhanced_sommerfeld_coefficient_mJ_per_K2_per_mol_of_atoms": 1.05, "density_g_per_cm3": 6.09, "volume_Å3_per_atom": 19.81, "magnetic_order": "antiferromagnetic", "kind_of_order_is_decided_in_this_method": true, "net_moment_μB_per_formula_unit": 0.0, "dimensions_of_bonding": 3, "is_polar": true, "nearest_neighbours_Å": {"Fe–Ge": 2.38, "Ca–Ge": 3.12, "La–Fe": 3.17}, "neighbours": {"Ca": "10 Ge at 3.12 to 3.47 Å and 4 Fe at 3.23 to 3.45 Å", "La": "4 Fe at 3.17 to 3.50 Å and 10 Ge at 3.19 to 3.45 Å", "Fe1": "5 Ge at 2.38 to 2.54 Å, 3 La (1 at 3.17, 1 at 3.32 and 1 at 3.50 Å), 1 Fe at 3.26 Å and 1 Ca at 3.44 Å", "Fe2": "5 Ge at 2.38 to 2.52 Å, 3 Ca (1 at 3.23, 1 at 3.34 and 1 at 3.45 Å), 1 Fe at 3.26 Å and 1 La at 3.45 Å", "Ge1": "1 Fe at 2.40 Å, 2 Ge at 2.57 and 2.67 Å, 4 La (2 at 3.21, 1 at 3.23 and 1 at 3.32 Å) and 2 Ca at 3.29 and 3.36 Å", "Ge2": "1 Fe at 2.38 Å, 2 Ge at 2.57 and 2.67 Å, 4 Ca at 3.20 to 3.32 Å and 2 La at 3.29 and 3.35 Å", "Ge3 and Ge4": "4 Fe at 2.38 to 2.54 Å, 1 Ge at 2.66 Å, 2 Ca at 3.12 to 3.47 Å and 2 La at 3.19 to 3.45 Å [more Ge from 3.01 Å]"}, "lowest_mixture_of_other_formulas": [{"formula": "Fe3Ge", "space_group": "Pm-3m", "share_of_atoms": 0.333, "formation_energy_eV_per_atom": -0.075, "structure_is_from": "the Materials Project"}, {"formula": "La3Ge5", "space_group": "Fdd2", "share_of_atoms": 0.333, "formation_energy_eV_per_atom": -0.855, "structure_is_from": "the Materials Project"}, {"formula": "CaGe2", "space_group": "R-3m", "share_of_atoms": 0.25, "formation_energy_eV_per_atom": -0.56, "structure_is_from": "the Materials Project"}, {"formula": "CaGe", "space_group": "Cmcm", "share_of_atoms": 0.083, "formation_energy_eV_per_atom": -0.757, "structure_is_from": "the Materials Project"}], "energy_above_that_mixture_meV_per_atom": 84}, "notes_on_the_results": {"notes": ["The crystal's relaxation began in space group Amm2 with 8 atoms in the primitive cell, and didn't keep that symmetry.", "The formation energy is relative to fcc Ca, double hcp La, ferromagnetic bcc Fe and diamond Ge.", "Against the structure on which the magnetic orders were first compared, the lowest one's relaxation strains the crystal by up to 2.5% and shifts atoms by up to 0.30 Å."]}, "run_times": {"relaxation_and_ground_state": ["The learned potential PET-OMat, first guess at the structure, which DFT may not use (8 atoms): 13 s on 4 vCPUs (AMD EPYC).", "r²SCAN single point, 10 runs (8 atoms): from 11 s (270 k-points, light settings) to 28 s (288 k-points, spin-polarised, light settings) on 4 vCPUs (AMD EPYC), summing to 3.8 min.", "r²SCAN single point, 16 runs (spin-polarised): from 16 s (16 atoms, 160 k-points, light settings) to 73 s (16 atoms, 192 k-points, light settings) on 16 vCPUs, summing to 9.6 min.", "r²SCAN relaxation, 5 runs (spin-polarised): from 30 s (8 atoms, 280 k-points, 6 steps) to 4.2 min (16 atoms, 320 k-points, 3 steps) on 16 vCPUs, summing to 12 min.", "r²SCAN single point with band energies (16 atoms, 320 k-points, bands at 427 k-points, spin-polarised): 3.0 min on 16 vCPUs (AMD EPYC).", "Together these used 6.8 vCPU-hours."]}}